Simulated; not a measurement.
{"formula": "Cs2CuCl4", "space_group": "Pnma", "property": "sound speeds, the Debye temperature, and rough estimates of the thermal conductivity", "method": {"name": "Christoffel's equation for sound, starting from the crystal as relaxed in revTPSS", "program": "VASP 6.6.1", "in_general": "The elastic constants, from strained cells in the ground state's own method, give the speeds and the Debye temperature. Cahill's model gives the conductivity of a glass, and Slack's formula a rough one for the crystal, with no scattering calculated and the anharmonicity guessed from Poisson's ratio. In our test on 51 measured crystals, with r²SCAN's elastic constants, Slack's was typically off by a factor of 2.6, either way. The ground state's own program gives the stresses. Our own scripts fit the elastic constants to them, and apply the published formulas."}, "values": {"longitudinal_sound_speed_of_a_polycrystal_in_km/s": null, "shear_sound_speed_of_a_polycrystal_in_km/s": null, "Debye_mean_of_the_sound_speeds_in_km/s": null, "highest_sound_speed_in_any_direction_in_km/s": null, "lowest_sound_speed_in_any_direction_in_km/s": null, "acoustic_impedance_of_a_polycrystal_in_MRayl": null, "Debye_temperature_from_the_elastic_constants_in_K": null, "least_lattice_thermal_conductivity_at_300_K_by_Cahill's_model_in_W/(m_K)": null, "lattice_thermal_conductivity_at_300_K_by_Slack's_formula_in_W/(m_K)": null}, "structure": {"cell": {"a": 9.979, "b": 7.739, "c": 12.446}, "sites": [["Cs", "4c", 0.0126, 0.25, 0.173], ["Cs", "4c", 0.1306, 0.25, 0.6013], ["Cu", "4c", 0.2309, 0.25, 0.9168], ["Cl", "4c", 0.0104, 0.25, 0.8746], ["Cl", "4c", 0.3477, 0.25, 0.0728], ["Cl", "8d", 0.2149, 0.016, 0.3613]], "relaxed_in": "revTPSS", "starting_structure": "a measured one from the Crystallography Open Database"}, "notes_on_the_results": {"notes": ["Sound, from the elastic constants by VASP's revTPSS: not settled, since a strained cell's calculation failed."]}, "run_times": {"this_calculation": ["VASP, check of an input that wasn't run, unfinished: 3 s on 16 vCPUs (AMD EPYC).", "VASP, revTPSS single point, with its SCF unconverged (56 atoms, 8 k-points, spin-polarised, light settings): 7.8 h on 16 vCPUs (AMD EPYC).", "The learned potential PET-OMat, finite-difference Hessian to precondition DFT's relaxation (28 atoms): 12 s on 4 vCPUs (Intel Xeon).", "VASP, revTPSS relaxation in a fixed cell for the elastic constants, unfinished (28 atoms, 72 k-points, spin-polarised): 5.0 h on 32 vCPUs (AMD EPYC).", "Together these used 285 vCPU-hours."]}}